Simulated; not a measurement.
{"formula": "La6PtS5", "space_group": "C2/m", "property": "optical response and colour of a metal", "method": {"name": "r²SCAN+rVV10", "program": "dft", "known_error": "In our tests on 21 metals, its reflectance near 633 nm missed the measured one by 4 percentage points in the median, but by 19 to 28 in copper, TiN and AuAl₂, and in an earlier test by 38 in VN."}, "notes": ["The spectrum is that of independent particles, without local fields or spin–orbit coupling. The free electrons' damping isn't calculated, but taken as 0.1 eV. The transitions between bands are smeared by 0.1 eV, and their lifetimes, which would smooth peaks and dips, are left out.", "A reflectance is a flat surface's at normal incidence, and the colour is that of its mirror reflection in daylight. They and ε are means over polarisations. The film is free-standing and has that mean ε, and the sunlight is AM1.5G. The sphere is far smaller than the wavelength, and a value for a range is a mean over photon energy. The dip is the lowest clear local minimum from 390 to 750 nm, and its place is only rough.", "r²SCAN+rVV10 misplaces the f levels of La, so the transitions from or to them are unreliable.", "The lowest plasmon is taken as the first energy at which ε₁ rises through zero with an ε₂ under 2, or under 5 if that zero is sharp. The strongest peak of energy loss can lie far higher. Over 8 eV ε₁ often grazes zero, so the plasmon can be many eV wide, and another zero could have counted. Its energy hasn't been tested against measurement."], "structure": {"cell": {"a": 7.247, "b": 12.512, "c": 7.229, "beta": 109.54}, "sites": [["La", "4i", 0.2512, 0, 0.7482], ["La", "8j", 0.2499, 0.3326, 0.7501], ["Pt", "2a", 0, 0, 0], ["S", "2d", 0, 0.5, 0.5], ["S", "4g", 0, 0.3338, 0], ["S", "4h", 0, 0.1683, 0.5]], "relaxed_in": "r²SCAN+rVV10", "starting_structure": "a calculated one from the Alexandria database"}, "values": {"unscreened_plasma_energy_of_free_electrons_eV": 1.89, "least_unscreened_plasma_energy_over_polarisations_eV": 1.76, "polarisation_of_plasmon_and_onset": "in the direction in which the crystal conducts best", "lowest_plasmon_eV": 11.86, "interband_onset_eV": null, "reflectance_percent": {"450 nm": 15, "550 nm": 20, "633 nm": 52, "650 nm": 55}, "permittivity_at_633_nm": {"ε1": -3.1, "ε2": 3.7}, "dip_in_reflectance": {"wavelength_nm": 500, "reflectance_percent": 11}, "interband_ε2": {"0.5 eV": 52, "0.75 eV": 45, "1 eV": 36, "1.25 eV": 20, "1.5 eV": 10, "2 eV": 3.3, "3 eV": 4.0, "5 eV": 5.1}, "plasmonic_quality_−ε1/ε2_at_633_nm": 0.85, "colour_CIELAB": {"L*": 58, "a*": 31, "b*": 20, "C*": 37}, "sunlight_absorbed_by_an_opaque_piece_percent": 49, "daylight_through_a_10_nm_film_percent": 76, "width_of_hyperbolic_range_eV": 0.0, "absorption_of_a_small_sphere_in_water_um2_per_um3": {"400 to 700 nm": 27, "700 to 1350 nm": 9.3}, "mean_interband_ε2_from_800_to_2500_nm": 32}, "ground_state": {"method": "r²SCAN+rVV10", "program": "dft", "energy_above_hull_meV_per_atom": 21, "magnetic_order": "none"}, "notes_on_the_results": {"notes": ["The free electrons' plasma energy is 1.89 eV (2.0 at 39° from c, 1.9 at 20° from a and 1.8 along b). The plasmon is given for light polarised in the direction in which the crystal conducts best. That polarisation's ε₁ first rises through zero at 0.40 eV, but with an ε₂ of 60 that is too damped to count as a plasmon. The lowest zero that is sharp, or has little loss, is the plasmon at 11.86 eV.", "Up to 8 eV, the mean ε₂ of the transitions between bands has a local peak of 8.0 at 6.5 eV. For light polarised in the direction in which the crystal conducts best, the ε₂ of the transitions between bands is already over 1 at 0.3 eV, the lowest energy that is looked at, so no onset is given. A clear window, in which it stays under 1 just above the plasmon, is looked for only where the plasmon lies under 5 eV.", "At 633 nm, depending on the polarisation, the reflectance runs from 47 to 55%, a contrast of 9 points by the unrounded values.", "Between 0.5 and 5 eV, a small sphere of it in water absorbs with its most prominent peak at 2.03 eV, where its cross-section for each volume is 59 μm² per μm³ and ε is −2.2 + 2.9i for the polarisation that absorbs most. The sphere's plasmon needs ε₁ near −3.5 and a small ε₂.", "From 7.29 eV to 7.60 eV, ε₁ is negative for one polarisation and positive for another, and that is the widest of several such stretches. But to count as hyperbolic it has to be larger in size than ε₂ in both, and no such range is 0.05 eV wide. Within that stretch it comes nearest at 7.40 eV, where ε is −0.38 + 6.5i along b and 0.28 + 6.4i at 16° from a."]}, "run_times": {"this_property": ["r²SCAN+rVV10 single point with independent-particle optics (12 atoms, 6×6×6 k-mesh, 163 empty bands, k·p interpolation between the k-points): 42 min on 16 vCPUs (AMD EPYC)."]}}